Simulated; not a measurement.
{"formula": "HfO2", "space_group": "P4_2/nmc", "property": "core-level shift in X-ray photoemission", "of": {"line": "Hf 4f", "reference": "hafnium, in space group 194"}, "method": {"name": "r²SCAN without spin–orbit coupling, with a core electron taken out of one atom in a supercell of 48 atoms, and the valence electrons relaxed (ΔSCF). Our own script subtracts the reference crystal's result", "program": "VASP 6.6.1, with our DFT code and pydefect 0.10.1 for a charged supercell's images", "known_error": "In our tests on 16 lines of oxides with a gap, 11 shifts were 0.4 to 1.5 eV above the measured ones, by 1.1 on average, and the others, which were Ti's and those of the narrow-gap Bi₂O₂Se, were up to 0.8 below them."}, "notes": ["The hole leaves the supercell charged. The screening part includes a correction of +0.54 eV for its periodic images, with the electrons' permittivity of 4.4 to 4.9 that our DFT code gives in r²SCAN.", "Counted from the valence band's top, as the known error's measurements of such crystals are too, a shift tells as much of that top as of the atom's charge. Counted from the Fermi level, as most spectra are, the line would lie higher by up to that top's real distance from the conduction band. The top is r²SCAN's, whose error differs between kinds of state, so a small shift between two crystals with unlike tops may be the functional's.", "A positive shift is a higher binding energy than the reference's. The initial-state part is from the level's depth in the ground state, and the screening part is positive where the hole is screened less well than in the reference. Satellites, vibrations and surfaces are left out.", "The level's depth is from the crystal's own cell, and the screening part from two runs of the supercell with the same settings, with the hole and without. There the hole's atom is a species of its own, and the others may have softer PAW files.", "The reference was calculated at its measured structure.", "The remaining notes are on the crystal's structure and ground state.", "The gap in r²SCAN is typically 20 to 30% too narrow, by our tests."], "structure": {"origin_choice": 2, "cell": {"a": 3.577, "c": 5.203}, "sites": [["Hf", "2a", 0.75, 0.25, 0.75], ["O", "4d", 0.25, 0.25, 0.0539]], "relaxed_in": "r²SCAN", "starting_structure": "a calculated one from the Materials Project"}, "values": {"binding_energy_from_the_valence_band_top_eV": 14.19, "binding_energy_shift_eV": -0.01, "initial_state_part_eV": -1.92, "screening_part_eV": 1.91, "counted_from": "the valence band's top", "reference_counted_from": "the Fermi level"}, "ground_state": {"method": "r²SCAN", "program": "our DFT code", "energy_above_hull_meV_per_atom": 48, "magnetic_order": "none"}, "notes_on_the_results": {"notes": ["The remaining notes are on the crystal's structure and ground state.", "The crystal lies 48 meV per atom above another structure of this formula, a measured one (COD 1528988) in space group P2_1/c."]}, "run_times": {"this_property": ["Our DFT code, r²SCAN DFPT permittivity and Born charges with their ground state (6 atoms, 150 k-points, further k-points of its own for the field's response): 22 s on 4 vCPUs (Intel Xeon).", "pydefect, image-charge correction: 2 s on 4 vCPUs (Intel Xeon).", "Its runs, timed or not, include those on its reference."]}}